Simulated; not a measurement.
{"formula": "RaLa2Cr2TiO9", "space_group": "Cmmm", "property": "magnetic ground state among collinear orders", "method": {"name": "r²SCAN+U (U = 1 eV on Cr and 1.4 eV on Ti)", "program": "dft", "known_error": "On oxides and halides with a U in our tests, it told rightly whether a magnet has a net moment or is an antiferromagnet in 158 of 184, missed measured ordered moments by 0.3 μB on average, and gave an order to 10 of 11 that really have none."}, "notes": ["The moments are spins alone, and a site's is that within a sphere whose radius is about 0.4 of its atom's shortest bond.", "The values with spin–orbit coupling rest on a further run, with no atom moved and the spins started along c. All the others leave it out.", "Nearly all the compounds of Ra from which the hull is built are copies of like elements' compounds, so a missing competing phase is likelier than usual.", "In our tests on oxides, the gap in r²SCAN with a U missed measured ones by 0.5 eV on average, and was about as often too wide as too narrow."], "caution": "Some of these results are doubtful; see the notes after them.", "structure": {"cell": {"a": 5.617, "b": 16.598, "c": 3.929}, "sites": [["Ra", "2a", 0, 0, 0], ["La", "4i", 0, 0.3287, 0], ["Cr", "4j", 0, 0.168, 0.5], ["Ti", "2c", 0.5, 0, 0.5], ["O", "2b", 0.5, 0, 0], ["O", "4f", 0.25, 0.25, 0.5], ["O", "4i", 0, 0.1755, 0], ["O", "8q", 0.2345, 0.4124, 0.5]], "relaxed_in": "r²SCAN+U (U = 1 eV on Cr and 1.4 eV on Ti)", "starting_structure": "a guess, made by putting other elements into another crystal's structure, with its cell estimated from like compounds, by learned potentials and a fit to DFT's volumes"}, "values": {"magnetic_order": "antiferromagnetic", "kind_of_order_is_decided_in_this_method": true, "net_moment_μB_per_formula_unit": 0.0, "site_moments_μB": {"Cr": [2.34, -2.34]}, "with_spin_orbit": {"sizes_of_spin_moments_μB": {"Cr": 2.34}}, "without_it_on_the_same_k_points": {"sizes_of_spin_moments_μB": {"Cr": 2.34}}, "list_of_orders": [{"order": "the ground state's order (spins opposed in all of the Cr–Cr pairs at 3.93 Å, 1/5 at 5.56 Å and none at 6.81 Å)", "energy_meV_per_magnetic_atom": -68}, {"order": "spins opposed in all of the Cr–Cr pairs at 3.93 Å, none at 5.56 Å and all at 6.81 Å", "energy_meV_per_magnetic_atom": -67}, {"order": "spins opposed in 3/4 of the Cr–Cr pairs at 3.93 Å, 3/5 at 5.56 Å and none at 6.81 Å", "energy_meV_per_magnetic_atom": -56}, {"order": "spins opposed in 3/4 of the Cr–Cr pairs at 3.93 Å, 2/5 at 5.56 Å and all at 6.81 Å", "energy_meV_per_magnetic_atom": -55}, {"order": "parallel spins", "energy_meV_per_magnetic_atom": 0}]}, "ground_state": {"method": "r²SCAN+U", "program": "dft", "energy_above_hull_meV_per_atom": 26}, "notes_on_the_results": {"notes": ["By their coarse meshes of k-points, the list's energies can be several meV off.", "Spins are opposed in all of the Cr–Cr pairs at 3.91 Å and in all at 3.93 Å. The pairs that O bridges at over 140° are Cr–O–Cr at 3.91 Å (180°) and 3.93 Å (173°), all opposed.", "This is the lowest state found from 13 collinear starts. The list's distances and energies, per Cr, are from rougher runs with fewer k-points, on the structure relaxed from parallel spins. With the two compared states relaxed and with the full k-points, this state lies 72 meV per Cr below parallel spins. The list leaves out further states, from −38 up."]}}